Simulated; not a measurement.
{"formula": "YPt2Au", "space_group": "P4/mmm", "property": "orbital make-up of the electronic states", "method": {"name": "r²SCAN, with Löwdin's projections of the states", "program": "our DFT code", "known_error": "In our tests on 61 crystals, our DFT code and VASP agreed within 0.05 eV on a centre and 1 point on a share nine times in ten, but another choice of orbitals often changes a share by 10 to 60% of itself, and typically moves a centre by 0.1 eV, or by 0.3 for an early metal's d and 0.7 for a metal's p."}, "notes": ["Our DFT code projects the states on free atoms' orbitals, made orthogonal by Löwdin's method, and our own script averages over energy, so counts and shares are approximate.", "A shell's centre is the mean energy of the middle 80% of its filled states, over all its element's atoms, and its marks are the means around their 10% and 90% points. Its count includes its share of the bonds, so a formally empty shell has one too.", "Energies are from the Fermi level, and states are counted down to −12 eV, or −17 for Y 4d. A shell may have gaps between its marks, so its centre is a mean and needn't be a level. Weight in a distant band can pull a mark far out, and the centre too.", "Densities of states are of both spins, and are converged to about 5%, except beside narrow peaks and in dips. Those at the Fermi level are averaged over about 0.1 eV, so beside a steep edge they take in its tail.", "The d shell of Y is wide enough to take in part of the neighbours' states, so its weight in the filled states and at the Fermi level can be too high.", "These states are calculated without spin–orbit coupling, which would split Au 5d and Pt 5d."], "caution": "Some of these results are doubtful; see the notes after them.", "structure": {"cell": {"a": 4.202, "c": 4.036}, "sites": [["Y", "1a", 0, 0, 0], ["Pt", "2e", 0, 0.5, 0.5], ["Au", "1c", 0.5, 0.5, 0]], "relaxed_in": "r²SCAN", "starting_structure": "a calculated one from the Alexandria database"}, "values": {"filled_shells": {"Y 4d": {"electrons_per_atom": 2.2, "centre_eV": -4.35, "lower_mark_eV": -6.8, "upper_mark_eV": -1.6}, "Pt 5d": {"electrons_per_atom": 9.1, "centre_eV": -3.78, "lower_mark_eV": -6.0, "upper_mark_eV": -2.1}, "Au 5d": {"electrons_per_atom": 9.6, "centre_eV": -5.61, "lower_mark_eV": -6.7, "upper_mark_eV": -3.2}}, "states_at_the_fermi_level_per_eV_per_atom": 0.2, "mean_states_per_eV_per_atom_in_ranges_from_the_fermi_level": {"−1.5 to 0 eV": 0.16, "−0.3 to 0 eV": 0.078, "0 to 0.3 eV": 0.36, "0 to 1.5 eV": 0.64}, "shares_at_the_fermi_level_percent": {"Pt 5d": 22, "Au 5d": 14, "Y 4d": 9, "the rest": 55}, "states_at_the_fermi_level_per_eV_per_atom_of_its_element": {"Y 4d": 0.071, "Pt 5d": 0.09, "Au 5d": 0.12}}, "ground_state": {"method": "r²SCAN", "program": "our DFT code", "energy_above_hull_meV_per_atom": 16, "magnetic_order": "none"}, "notes_on_the_results": {"notes": ["Within 1.5 eV of the Fermi level the density of states, per eV and atom and averaged over about 0.1 eV, is highest (0.88) at the upper end of that range. Within 1.5 eV of the Fermi level it is lowest (0.043) at −0.25 eV.", "The rest of the states lies in shells that aren't named, such as most elements' outer s, or in no orbital, as between the atoms. At the Fermi level it is so large that the named shells are a poor description. Most metals' empty p shells aren't projected on, so their neighbours' counts and shares take in part of that weight."]}, "run_times": {"this_property": ["Our DFT code, r²SCAN single point with density of states (4 atoms, 9×9×9 k-mesh, 16×16×16 k-mesh for the density of states): 22 s on 4 vCPUs (AMD EPYC)."]}}